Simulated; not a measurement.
{"formula": "Hf2Se", "space_group": "P6_3/mmc", "property": "phonon-limited electrical resistivity", "method": {"name": "Harmonic phonons and their coupling to the electrons by linear response in PBEsol, with spin–orbit coupling, and then the Boltzmann equation, whose result our own script scales to the converged plasma energy", "program": "dft", "known_error": "In our tests on 16 heavy metals it gave 0.6 to 1.3 times the measured resistivities, and typically 0.85 times."}, "notes": ["The mesh of phonons stands for a supercell 12 Å wide. The electrons' smearing of 0.4 eV, with which the phonons were calculated, can hide a weak charge-density wave. For the sums over the Fermi surface, the phonons and their coupling were interpolated onto a much denser mesh.", "The resistivity that is given without an axis is the inverse of the conductivity's mean over directions, the mean free path is a mean too, and the plasma energy a root mean square.", "The wire is a square one along the best of three directions at right angles, whose walls scatter every electron diffusely. Wires in other directions may differ: in our two tests on cubic metals, they gave up to 7% more in NiAl, and about twice as much in ReO₃.", "In our tests on 19 superconductors, which were without spin–orbit coupling, λ in PBEsol missed the value inferred from experiment by a factor of 1.4 on average.", "It's in PBEsol since we don't run r²SCAN's linear response with spin–orbit coupling."], "caution": "Some of these results are doubtful; see the notes after them.", "structure": {"cell": {"a": 3.444, "c": 12.197}, "sites": [["Hf", "4f", "1/3", "2/3", 0.094], ["Se", "2b", 0, 0, 0.25]], "relaxed_in": "r²SCAN", "starting_structure": "a calculated one from the Materials Project"}, "values": {"resistivity_300K_microohm_cm": 57, "resistivity_by_axis_300K_microohm_cm": {"a": 43, "c": 170}, "resistivity_rise_300K_percent_per_K": 0.35, "resistivity_77K_microohm_cm": 11, "resistivity_of_8nm_wire_along_best_of_three_axes_300K_microohm_cm": 64, "current_weighted_mean_free_path_300K_nm": 5.6, "drude_lifetime_300K_fs": 16, "electronic_thermal_conductivity_by_wiedemann_franz_300K_W_per_m_K": 13, "plasma_energy_eV": 2.3, "plasma_energy_by_axis_eV": {"a": 2.7, "c": 1.4}, "root_mean_square_fermi_speed_1e6_m_per_s": 0.33, "states_of_both_spins_at_fermi_level_per_eV_per_atom": 0.38, "electron_phonon_coupling_lambda": 0.24, "transport_electron_phonon_coupling": 0.26, "phonon_energy_below_which_half_of_the_transport_coupling_lies_meV": 12, "phonon_energy_below_which_half_of_the_resistivity_at_77K_lies_meV": 11}, "ground_state": {"method": "r²SCAN", "program": "dft", "energy_above_hull_meV_per_atom": 0, "magnetic_order": "none"}, "notes_on_the_results": {"notes": ["The values aren't for the structure given, but for the one to which it relaxes again in PBEsol without spin–orbit coupling, where its volume is 2.8% smaller.", "In μΩ cm, the resistivity is 1207 times the transport coupling, λ_tr, over the square of the plasma energy in eV, times 0.98 for how fully 300 K excites the phonons, and times 1.01 for the rest: the current favours the states that scatter least, and the bands change within kT of the Fermi level. The rise with temperature and the value at 77 K are by Ziman's formula, which at 77 K lay 10 to 80% above the full Boltzmann equation in our tests.", "The mean free path isn't scaled to the converged plasma energy, and its convergence with the mesh for the Fermi surface wasn't checked. With an eighth of the points on the mesh for the Fermi surface, the resistivity comes out 1% lower, and the wire's differs by 1%. The full mesh's density of states is within 3% of the converged one. The phonons' own mesh wasn't refined. At q = (0, 0, 0.5) and q = (0.5, 0, 0.5) in the reciprocal axes of the cell that is given, where a distortion would double the primitive cell, the phonons are merely interpolated, so an instability there could be missed."]}, "run_times": {"this_property": ["PBEsol single point, 2 runs (6 atoms): 3 s (98 k-points) and 9 s (900 k-points) on 4 vCPUs (AMD EPYC 9R45).", "PBEsol relaxation (6 atoms, 363 k-points, 6 steps): 12 s on 4 vCPUs (Intel Xeon Platinum 8488C).", "PBEsol+SOC DFPT electron–phonon coupling with its ground state, Boltzmann resistivity and Eliashberg equations (6 atoms, 432 k-points, 16-point q-mesh, 8,192-point fine k- and q-mesh): 18 min on 60 vCPUs (Intel Xeon).", "Together these used 18 vCPU-hours."]}}